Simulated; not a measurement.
{"material": "amorphous B₄₁Si₃₂P₂₇ oxide", "family": "silicate glasses and oxynitrides", "design": {"base": "B", "second": "Si", "second_percent": 32, "third": "P", "third_percent": 27, "fourth": null, "fourth_percent": 0, "nitrogen": 0}, "nominal_atomic_percent": {"B": 13.99, "O": 65.87, "P": 9.22, "Si": 10.92}, "method": "One cell of this glass, which learned potentials quenched from the melt and DFT then relaxed. One cell's values scatter about the glass's. Springs kept the hot anions from pairing. So fast a quench leaves more disorder than a real glass has, and the composition may really crystallise or unmix. VASP then calculated the cells in r²SCAN+rVV10 at one k-point, without spin. A cell counts as relaxed if no force is over 0.15 eV/Å. A learned potential proposes how the ions follow a strain or a field, and directions in which it slides are pinned. That can leave one cell's modulus a fifth too high. The moduli are Voigt's averages, an upper bound. Neighbours are counted within 1.32 times the cation's usual distance to its three nearest anions, and their means are over the cations. The mean bond length averages each kind of bond's median. The formation energy is from the elements' crystals and molecules, whose runs had their own cutoff and k-meshes, with no correction. The electrons' responses are plain r²SCAN's. The spectrum is of independent electrons on a finer mesh, with the empty bands raised by HSE06's shift. Tauc's line is fitted where α is 30,000 to 200,000 per cm, and no gap is given where it ends well below the cells' lowest transitions. The index is at 633 nm, from ε∞ in a finite field, with that spectrum's dispersion.", "check_against_measurements": {"summary": "Against measurements on dense films and bulk glasses of oxides and oxynitrides, this method's mean error, and its root-mean-square error in a change, were: density 1% low and 5% (45 cases); Young's modulus 18% low and 21% (29 cases); index 1% high and 3% (34 cases); dielectric constant κ 3% low and 37% (76 cases); Tauc gap 13% low and 23% (31 cases, and 1 with no value). Over amorphous materials of all sorts, they were 1% high and 2% for 50 bond lengths, and 1% high and 13% for 53 coordination numbers. No formation energy or thermal conductivity was compared.", "properties": {"density": {"bar": "met", "least_change_taken_as_resolved": "12%"}, "Young's modulus": {"bar": "missed, with an error in a change of 21% (23% among films), against a bar of 11% and 64% for predicting no change", "least_change_taken_as_resolved": "26%"}, "refractive index": {"bar": "missed, with an error in a change of 4.1% among films, against a bar of 3.5% and 19% for predicting no change", "least_change_taken_as_resolved": "7%"}, "dielectric constant κ": {"bar": "missed, with an error in a change of 37% (45% among films), against a bar of 15% and 90% for predicting no change", "least_change_taken_as_resolved": "57%"}, "Tauc gap": {"bar": "missed, with an error in a change of 23%, against a bar of 9% and 39% for predicting no change", "least_change_taken_as_resolved": "26%"}, "mean bond length": {"bar": "missed, with an error in a change of 2.7% among films, against a bar of 2% and 22% for predicting no change", "least_change_taken_as_resolved": "4%"}, "mean coordination number": {"bar": "missed, with an error in a change of 13% (15% among films), against a bar of 10% and 69% for predicting no change", "least_change_taken_as_resolved": "17%"}}}, "atoms_in_the_cell": {"B": 15, "O": 67, "P": 9, "Si": 11}, "density_g_per_cm3": 2.068, "youngs_modulus_gpa": 29.68, "mean_coordination": 3.6, "mean_bond_length_angstrom": 1.51, "formation_energy_ev_per_atom": -2.553, "static_dielectric_constant": 3.768, "refractive_index": 1.458, "tauc_gap_ev": 7.668, "bulk_modulus_gpa": 16.486, "shear_modulus_gpa": 12.367, "electronic_dielectric_constant": 2.104, "hse06_gap_between_levels_at_gamma_ev": 6.724, "failures": [], "structure_from_the_learned_potential": {"cubic_cell_side_angstrom": 11.18, "positions_angstrom": {"B": [[6.047, 4.286, 10.042], [8.647, 6.271, 1.995], [9.847, 1.898, 1.903], [6.976, 11.122, 9.506], [10.886, 10.082, 8.634], [5.411, 7.785, 1.017], [10.286, 10.925, 2.721], [4.743, 4.093, 6.462], [6.017, 10.671, 7.264], [6.324, 1.93, 10.876], [2.173, 1.527, 0.452], [3.044, 7.718, 8.931], [3.778, 9.849, 7.872], [0.986, 1.489, 6.405], [7.734, 3.225, 4.861]], "O": [[6.577, 2.842, 4.839], [9.935, 9.662, 3.059], [4.778, 4.226, 1.403], [1.892, 9.083, 2.121], [5.357, 1.813, 0.703], [3.886, 4.017, 5.374], [2.044, 7.502, 7.937], [10.58, 2.645, 9.393], [10.317, 2.859, 2.739], [10.135, 6.872, 5.339], [1.43, 6.21, 5.657], [4.148, 1.251, 5.165], [6.971, 10.524, 6.271], [4.671, 2.904, 7.169], [3.869, 7.046, 6.155], [8.357, 6.217, 0.689], [6.222, 0.207, 8.405], [2.467, 0.292, 0.951], [4.8, 10.168, 7.018], [9.374, 0.711, 2.402], [6.685, 3.122, 10.358], [8.33, 7.419, 9.522], [4.039, 2.192, 2.744], [6.729, 5.431, 9.963], [0.98, 1.705, 11.003], [5.189, 9.315, 1.448], [5.471, 5.18, 6.85], [2.254, 7.744, 10.229], [4.716, 4.195, 9.668], [8.156, 8.805, 4.941], [0.026, 4.878, 4.143], [1.927, 8.827, 5.691], [3.881, 8.858, 8.768], [1.038, 0.249, 5.832], [8.684, 7.429, 2.715], [9.442, 10.802, 5.761], [2.821, 5.338, 10.76], [0.141, 4.154, 0.127], [3.014, 2.604, 0.542], [5.505, 0.058, 3.117], [6.242, 7.572, 6.954], [5.278, 8.903, 3.916], [7.591, 9.924, 9.661], [2.017, 2.352, 6.309], [2.585, 4.465, 8.352], [10.099, 9.373, 9.463], [11.038, 1.942, 7.084], [1.779, 6.674, 1.298], [2.916, 11.032, 3.445], [9.869, 2.059, 0.532], [3.346, 7.195, 3.415], [8.968, 5.108, 2.642], [7.351, 9.705, 2.659], [2.603, 10.525, 7.647], [0.202, 9.529, 7.517], [8.857, 1.194, 8.235], [8.967, 3.656, 4.832], [11.149, 0.258, 8.912], [8.586, 8.971, 7.365], [5.788, 7.056, 2.205], [4.001, 6.533, 8.995], [0.673, 7.202, 3.524], [5.659, 6.415, 4.714], [6.942, 0.775, 10.582], [4.066, 7.314, 0.656], [0.43, 0.075, 2.564], [6.323, 7.76, 11.167]], "P": [[11.02, 2.798, 10.896], [5.823, 9.776, 2.749], [4.361, 2.834, 1.351], [5.377, 6.638, 6.267], [3.499, 5.096, 9.292], [0.168, 6.336, 4.743], [10.284, 1.453, 8.364], [8.377, 9.86, 6.105], [2.764, 6.797, 0.117]], "Si": [[8.619, 8.898, 8.997], [8.582, 8.857, 3.382], [4.963, 7.29, 3.548], [2.305, 7.381, 6.385], [4.157, 0.844, 3.636], [1.898, 10.677, 2.255], [3.58, 2.508, 5.997], [9.863, 4.167, 3.552], [7.417, 6.713, 10.646], [1.436, 10.077, 6.629], [1.975, 7.575, 2.653]]}}, "structure_relaxed_by_dft": {"cubic_cell_side_angstrom": 11.351, "positions_angstrom": {"B": [[6.399, 4.396, 10.705], [8.621, 6.857, 2.028], [9.954, 2.067, 1.987], [7.174, 0.112, 9.848], [11.23, 10.11, 8.924], [5.218, 8.213, 0.671], [10.41, 11.223, 2.841], [4.754, 4.105, 6.356], [6.324, 10.927, 7.689], [6.589, 2.027, 0.066], [2.352, 1.636, 0.655], [3.123, 7.135, 8.618], [4.201, 9.472, 7.927], [1.108, 1.322, 6.813], [7.413, 3.486, 4.572]], "O": [[6.469, 2.724, 4.701], [9.974, 9.975, 3.16], [4.995, 4.174, 1.876], [1.805, 9.351, 2.115], [5.548, 1.83, 0.989], [3.779, 3.841, 5.397], [2.16, 6.811, 7.626], [10.927, 2.556, 9.674], [10.036, 3.21, 2.703], [10.516, 7.551, 5.295], [1.404, 6.319, 5.174], [4.196, 1.098, 5.444], [7.252, 11.073, 6.65], [4.763, 3.043, 7.263], [3.905, 7.034, 5.741], [8.247, 7.38, 0.849], [6.381, 0.413, 8.775], [2.549, 0.398, 1.194], [5.455, 9.915, 7.631], [9.548, 0.902, 2.59], [7.058, 3.275, 11.13], [8.275, 7.676, 9.625], [4.136, 2.06, 3.005], [7.005, 5.592, 10.663], [1.224, 1.831, 11.275], [5.329, 9.654, 1.33], [5.54, 5.211, 6.434], [2.271, 7.387, 9.849], [5.117, 4.155, 10.214], [8.194, 9.367, 5.122], [10.819, 5.294, 4.087], [1.977, 8.832, 5.853], [4.012, 8.22, 8.358], [1.223, 0.059, 6.326], [8.716, 7.633, 3.158], [9.77, 11.017, 6.16], [3.453, 5.67, 11.243], [0.197, 4.195, 0.191], [3.226, 2.678, 0.832], [5.487, 11.226, 3.349], [6.373, 7.552, 6.203], [5.229, 8.804, 3.673], [7.822, 10.259, 9.918], [2.135, 2.205, 6.738], [2.712, 3.843, 9.559], [10.258, 9.44, 9.575], [11.289, 1.804, 7.392], [1.667, 7.069, 0.884], [2.872, 11.157, 3.666], [10.277, 2.011, 0.645], [3.171, 7.256, 3.068], [8.951, 5.531, 2.145], [7.379, 9.825, 2.731], [3.167, 10.353, 7.66], [0.696, 9.483, 8.061], [9.13, 1.129, 8.635], [8.416, 4.306, 4.434], [0.082, 0.137, 9.188], [8.596, 9.219, 7.548], [5.477, 7.202, 1.682], [4.028, 5.956, 8.875], [0.482, 7.317, 3.135], [5.493, 6.248, 4.161], [7.167, 0.905, 10.959], [3.78, 8.177, 0.309], [0.403, 0.149, 2.716], [6.054, 8.083, 10.925]], "P": [[0.013, 2.812, 11.157], [5.854, 9.866, 2.733], [4.543, 2.805, 1.697], [5.407, 6.597, 5.72], [3.753, 4.807, 9.857], [0.037, 6.692, 4.514], [10.564, 1.351, 8.693], [8.551, 10.244, 6.375], [2.819, 7.087, 11.211]], "Si": [[8.717, 9.152, 9.175], [8.648, 9.175, 3.596], [4.795, 7.272, 3.115], [2.343, 7.263, 6.129], [4.185, 0.713, 3.894], [1.873, 10.92, 2.417], [3.637, 2.403, 6.23], [9.567, 4.612, 3.304], [7.368, 7.149, 10.849], [1.752, 10.02, 6.952], [1.816, 7.775, 2.357]]}}, "run_times": ["melt and quench on the learned potential PET-MAD-S 1.6 (with VASP's single points, to correct its pressure), 6 runs (97 to 103 atoms): 6,038 to 16,814 s each on 4 vCPUs (AMD EPYC).", "r²SCAN+rVV10 relaxation in VASP, 6 runs (97 to 103 atoms): 544 to 1,540 s each on 16 vCPUs (AMD EPYC, Intel Xeon).", "r²SCAN response to a field in VASP, 4 runs (97 to 103 atoms): 920 to 2,825 s each on 16 vCPUs (AMD EPYC, Intel Xeon).", "r²SCAN+rVV10 force constants in VASP, 4 runs (97 to 103 atoms): 469 to 687 s each on 16 vCPUs (AMD EPYC, Intel Xeon).", "r²SCAN+rVV10 elastic constants in VASP, 6 runs (97 to 103 atoms): 651 to 931 s each on 16 vCPUs (AMD EPYC, Intel Xeon).", "HSE06 levels in VASP, 4 runs (97 to 103 atoms): 109 to 173 s each on 16 vCPUs (AMD EPYC, Intel Xeon).", "r²SCAN optical spectrum in VASP, 4 runs (97 to 103 atoms): 466 to 997 s each on 16 vCPUs (AMD EPYC, Intel Xeon).", "r²SCAN response to a field in VASP (again, by damped steps, as the Born charges had missed their sum rule), 2 runs (102 to 103 atoms): 1,973 to 2,291 s each on 16 vCPUs (AMD EPYC)."]}